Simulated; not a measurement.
{"formula": "Ag2MgInF7", "space_group": "Imma", "property": "lattice thermal conductivity", "of": {"temperature_K": 300}, "method": {"name": "harmonic phonons by finite displacements in r²SCAN", "program": "Our DFT code for the forces and phonopy 4.13 for the interpolation, with our own scripts for the force constants and sums", "known_error": "In our tests of r²SCAN, 11 of 136 crystals with a measured structure had an imaginary mode, and in 7 crystals whose lowest mode was at 20i to 73i cm⁻¹, VASP's lay within 9 cm⁻¹ of it."}, "notes": ["Wavevectors q are in the reciprocal axes of the conventional cell. After ≡ comes the shortest equivalent one.", "The remaining notes are on the crystal's structure and ground state.", "r²SCAN puts Cu's and Ag's filled d levels too high, so such a compound's gap is typically 1 to 2 eV too narrow, and can close."], "structure": {"cell": {"a": 7.466, "b": 10.582, "c": 7.803}, "sites": [["Ag", "4a", 0, 0, 0], ["Ag", "4c", 0.25, 0.25, 0.25], ["Mg", "4d", 0.25, 0.25, 0.75], ["In", "4b", 0, 0, 0.5], ["F", "4e", 0, 0.25, 0.8153], ["F", "8h", 0, 0.1012, 0.269], ["F", "16j", 0.2073, 0.1191, 0.5709]], "relaxed_in": "r²SCAN", "starting_structure": "a calculated one from the Materials Cloud three-dimensional crystals database, as copied in the data set Massive Atomic Diversity"}, "values": {"conductivity_W_per_m_K": null}, "ground_state": {"method": "r²SCAN", "program": "our DFT code", "energy_above_hull_meV_per_atom": 9, "magnetic_order": "none"}, "notes_on_the_results": {"notes": ["No conductivity was calculated, since the Boltzmann equation needs every phonon to be real.", "There are imaginary modes at 5 of the 5 wavevectors that were calculated. The lowest calculated mode is 40i cm⁻¹ at the zone-boundary point q = (0, 0, 1) ≡ (0, 1, 0). It has 66% of its kinetic energy on Ag and 26% on F, and moves the atoms mostly along b. F moves furthest. So the crystal would distort at 0 K, unless zero-point motion prevents it. Heat can make such a structure stable, which harmonic phonons can't show."]}, "run_times": {"this_property": ["Our DFT code, r²SCAN single point (22 atoms, 128 k-points): 50 s on 4 vCPUs (AMD EPYC).", "Our DFT code, r²SCAN single point, 92 runs: from 22 s (22 atoms, 128 k-points) to 2.1 min (44 atoms, 64 k-points) on 16 vCPUs, summing to 79 min.", "Our DFT code, r²SCAN DFPT permittivity and Born charges with their ground state (22 atoms, 48 k-points, further k-points of its own for the field's response): 46 s on 16 vCPUs (AMD EPYC).", "phonopy, phonon spectrum and thermal properties from given force constants (22 atoms): 21 s on 4 vCPUs (Intel Xeon).", "phonopy, phonon density of states from given force constants (22 atoms): 8 s on 4 vCPUs (Intel Xeon).", "Together these used 21 vCPU-hours."]}}